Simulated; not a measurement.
{"formula": "Ba2MgPd4Sn3", "space_group": "P-4m2", "property": "orbital make-up of the electronic states", "method": {"name": "r²SCAN, with Löwdin's projections of the states", "program": "our DFT code", "known_error": "In our tests on 61 crystals, our DFT code and VASP agreed within 0.05 eV on a centre and 1 point on a share nine times in ten, but another choice of orbitals often changes a share by 10 to 60% of itself, and typically moves a centre by 0.1 eV, or by 0.3 for an early metal's d and 0.7 for a metal's p."}, "notes": ["Our DFT code projects the states on free atoms' orbitals, made orthogonal by Löwdin's method, and our own script averages over energy, so counts and shares are approximate.", "A shell's centre is the mean energy of the middle 80% of its filled states, over all its element's atoms, and its marks are the means around their 10% and 90% points. Its count includes its share of the bonds, so a formally empty shell has one too.", "Energies are from the Fermi level, and states are counted down to −12 eV, or −17 for Ba 5p, Sn 5s and Sn 5p. A shell may have gaps between its marks, so its centre is a mean and needn't be a level. Weight in a distant band can pull a mark far out, and the centre too.", "Densities of states are of both spins, and are converged to about 5%, except beside narrow peaks and in dips. Those at the Fermi level are averaged over about 0.1 eV, so beside a steep edge they take in its tail.", "The rest of the states lies in shells that aren't named, such as most elements' outer s, or in no orbital, as between the atoms. Most metals' empty p shells aren't projected on, so their neighbours' counts and shares take in part of that weight.", "The empty d shell of Ba is projected on for the shares, and not for the counts.", "The d shell of Ba is wide enough to take in part of the neighbours' states, so its weight at the Fermi level can be too high.", "These states are calculated without spin–orbit coupling, which would split Ba 5p and Sn 5p."], "structure": {"cell": {"a": 4.731, "c": 10.847}, "sites": [["Ba", "2g", 0, 0.5, 0.2553], ["Mg", "1a", 0, 0, 0], ["Pd", "1c", 0.5, 0.5, 0.5], ["Pd", "1d", 0, 0, 0.5], ["Pd", "2g", 0, 0.5, 0.8724], ["Sn", "1b", 0.5, 0.5, 0], ["Sn", "2g", 0, 0.5, 0.6192]], "relaxed_in": "r²SCAN", "starting_structure": "a calculated one from the Alexandria database"}, "values": {"filled_shells": {"Ba 5p": {"electrons_per_atom": 6.0, "centre_eV": -13.52, "lower_mark_eV": -13.6, "upper_mark_eV": -12.9}, "Pd 4d": {"electrons_per_atom": 9.5, "centre_eV": -3.06, "lower_mark_eV": -4.0, "upper_mark_eV": -2.0}, "Sn 5s": {"electrons_per_atom": 1.6, "centre_eV": -7.39, "lower_mark_eV": -8.4, "upper_mark_eV": -2.3}, "Sn 5p": {"electrons_per_atom": 3.1, "centre_eV": -2.48, "lower_mark_eV": -4.6, "upper_mark_eV": -0.3}}, "states_at_the_fermi_level_per_eV_per_atom": 0.6, "mean_states_per_eV_per_atom_in_ranges_from_the_fermi_level": {"−1.5 to 0 eV": 0.5, "−0.3 to 0 eV": 0.58, "0 to 0.3 eV": 0.59, "0 to 1.5 eV": 0.46}, "shares_at_the_fermi_level_percent": {"Sn 5p": 45, "Ba 5d": 23, "Pd 4d": 18, "Sn 5s": 2, "the rest": 11}, "states_at_the_fermi_level_per_eV_per_atom_of_its_element": {"Ba 5d": 0.68, "Pd 4d": 0.28, "Sn 5s": 0.04, "Sn 5p": 0.9}}, "ground_state": {"method": "r²SCAN", "program": "our DFT code", "energy_above_hull_meV_per_atom": 41, "magnetic_order": "none"}, "notes_on_the_results": {"notes": ["Within 1.5 eV of the Fermi level the density of states, per eV and atom and averaged over about 0.1 eV, is highest (0.62) at +0.15 eV. Within 1.5 eV of the Fermi level it is lowest (0.35) at −1.30 eV."]}, "run_times": {"this_property": ["Our DFT code, r²SCAN single point with density of states, 2 runs (10 atoms, 256 k-points, 1,176-point k-mesh for the density of states): 38 to 51 s each on 16 vCPUs (AMD EPYC).", "Of these, the runs added for the analysis of the shells (methods run: r²SCAN) used 10 vCPU-minutes.", "Of these, the runs added for the analysis of the Fermi level (methods run: r²SCAN) used 14 vCPU-minutes.", "A calculation may also rest on runs that weren't added for it."]}}